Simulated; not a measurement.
{"formula": "K2Pt", "space_group": "Fm-3m", "property": "orbital make-up of the electronic states", "method": {"name": "r²SCAN, with Löwdin's projections of the states", "program": "our DFT code", "known_error": "In our tests on 61 crystals, our DFT code and VASP agreed within 0.05 eV on a centre and 1 point on a share nine times in ten, but another choice of orbitals often changes a share by 10 to 60% of itself, and typically moves a centre by 0.1 eV, or by 0.3 for an early metal's d and 0.7 for a metal's p."}, "notes": ["Our DFT code projects the states on free atoms' orbitals, made orthogonal by Löwdin's method, and our own script averages over energy, so counts and shares are approximate.", "A shell's centre is the mean energy of the middle 80% of its filled states, over all its element's atoms, and its marks are the means around their 10% and 90% points. Its count includes its share of the bonds, so a formally empty shell has one too.", "Energies are from the valence-band top, and states are counted down to −12 eV, or −17 for K 3p. A shell may have gaps between its marks, so its centre is a mean and needn't be a level. Weight in a distant band can pull a mark far out, and the centre too.", "The shares of the highest filled and the lowest empty state are means over any states that are degenerate with them. Those within 0.3 eV can differ, since a flatter band nearby can outweigh that state.", "These states are calculated without spin–orbit coupling, which would split Pt 5d.", "The remaining notes are on the crystal's structure and ground state.", "In an intermetallic compound, boride, carbide or silicide of a transition metal, the gap in r²SCAN can be too wide as well as too narrow.", "With spin–orbit coupling a gap in r²SCAN is usually too narrow, so it needn't be nearer the real one than the gap without."], "caution": "Some of these results are doubtful; see the notes after them.", "structure": {"cell": {"a": 7.547}, "sites": [["K", "8c", 0.25, 0.25, 0.25], ["Pt", "4a", 0, 0, 0]], "relaxed_in": "r²SCAN", "starting_structure": "a calculated one from the Materials Project"}, "values": {"filled_shells": {"K 3p": {"electrons_per_atom": 6.0, "centre_eV": -13.8, "lower_mark_eV": -13.9, "upper_mark_eV": -13.7}, "Pt 5d": {"electrons_per_atom": 9.7, "centre_eV": -0.13, "lower_mark_eV": -0.3, "upper_mark_eV": -0.1}}, "shares_within_0.3_eV_of_the_valence_band_top_percent": {"Pt 5d": 97, "the rest": 3}, "shares_within_0.3_eV_of_the_conduction_band_bottom_percent": {"Pt 5d": 2, "the rest": 98}, "shares_of_the_highest_filled_state_percent": {"Pt 5d": 99, "the rest": 1}, "shares_of_the_lowest_empty_state_percent": {"the rest": 100}}, "ground_state": {"method": "r²SCAN", "program": "our DFT code", "energy_above_hull_meV_per_atom": 139, "magnetic_order": "none"}, "notes_on_the_results": {"notes": ["The highest energy at which K 3p holds most of the states is −13.59 eV, and the next band begins 11.35 eV above that.", "The rest of the states lies in shells that aren't named, such as most elements' outer s, or in no orbital, as between the atoms. At the conduction-band bottom it is so large that the named shells are a poor description. Most metals' empty p shells aren't projected on, so their neighbours' counts and shares take in part of that weight.", "The remaining notes are on the crystal's structure and ground state.", "An estimate puts this formula's other structure higher. It rests on a stored DFT result in our DFT code's r²SCAN+rVV10, shifted by a fit to the scale of our DFT code's r²SCAN. Only the shift depends on a structure that a learned potential relaxed."]}, "run_times": {"this_property": ["Our DFT code, r²SCAN single point with density of states (3 atoms, 6×6×6 k-mesh, 13×13×13 k-mesh for the density of states): 7 s on 4 vCPUs (AMD EPYC)."]}}